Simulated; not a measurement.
{"formula": "Y0.375Bi0.625VO4", "space_group": "I4_1/amd", "property": "random alloy", "of": {"alloy": "Y1-xBixVO4", "x": 0.625}, "method": {"name": "r²SCAN on a special quasirandom cell of 96 atoms, at 0 K and without the entropy of mixing; the gap is HSE06's without spin–orbit coupling, self-consistent on one k-point, plus what a dense mesh adds in the end members, and with degenerate band edges averaged", "program": "Our DFT code, and icet 4.0 for the arrangement", "known_error": "In our tests on 35 oxides of early transition metals to which it gave over 4 eV, HSE06's gap was always wider than the measured one, mostly an edge of absorption, by 1.0 eV on average; in 15 alloys, mostly of tetrahedral semiconductors, its bowing was 0.2 eV off on average."}, "notes": ["A point with no name holds a band edge of an end member, and in the alloy may lie on a valley's slope.", "In our tests two codes' mixing energies differed by up to 1.3 meV per atom, which here would be 0.03 eV in the interaction parameter.", "The distances are means over each shared site's 8 nearest atoms.", "Our list of phases has no other structure of this formula, so none was compared.", "Coordinates of k are in the reciprocal axes of the conventional cell."], "values": {"band_gap_eV": 4.15, "band_gap_with_spin_orbit_eV": 3.96, "gap_type": "direct", "valence_top_at": "near k = (0, 0, 0.67)", "conduction_bottom_at": "near k = (0, 0, 0.67)", "gaps_to_the_conduction_edge_at_other_points_eV": {"Γ": 4.22, "near k = (0, 0, 0.19)": 4.31}, "bowing_at_this_x_eV": 1.34, "bowing_with_spin_orbit_eV": 1.57, "end_members_gaps_in_this_structure_eV": {"YVO4": 4.49, "BiVO4": 3.75}, "mixing_energy_meV_per_atom": 2.9, "interaction_parameter_eV_per_shared_site": 0.074, "formation_energy_eV_per_atom": -2.554, "density_g_per_cm3": 5.54, "volume_Å3_per_atom": 13.94, "volume_above_vegards_law_percent": 0.0, "mean_nearest_neighbour_distances_Å": {"Y–O": 2.38, "Bi–O": 2.44}}, "structure": {"origin_choice": 2, "cell": {"a": 7.239, "c": 6.383}, "sites": [[{"Y": 0.375, "Bi": 0.625}, "4a", 0, 0.75, 0.125], ["V", "4b", 0, 0.25, 0.375], ["O", "16h", 0, 0.0679, 0.2041]], "relaxed_in": "r²SCAN", "starting_structure": "one between the relaxed YVO4 and BiVO4, both begun in the structure of YVO4, which is a measured one from the Crystallography Open Database"}, "ground_state": {"method": "r²SCAN", "program": "our DFT code", "energy_above_hull_meV_per_atom": 3}, "repeats": [{"of": "a random alloy's supercell", "report": ["VASP and our DFT code each calculated the alloy's cell and its end members' again in r²SCAN, with the atoms held. The cell had fewer k-points than for its values, whose error the two codes share.", "VASP's mixing energy is 0.0 meV per atom lower, and its forces on the cell differ by up to 0.01 eV/Å.", "On those k-points the cell's gap is 3.23 eV in VASP, and 3.23 in our DFT code. HSE06 wasn't repeated."], "run_times": {"this_calculation": ["Our DFT code, r²SCAN single point with band energies (96 atoms, 1 k-point, bands at 1 k-point): 21 s on 16 vCPUs (AMD EPYC).", "Our DFT code, r²SCAN single point with band energies, 2 runs (12 atoms, bands at 1 k-point): 8 s (256 k-points) and 10 s (6×6×6 k-mesh) on 4 vCPUs (AMD EPYC)."]}}], "notes_on_the_results": {"notes": ["The gap with spin–orbit coupling is HSE06's, less the 0.19 eV that the coupling takes from r²SCAN's gap in this cell.", "The bowing is of the gap near k = (0, 0, 0.67), which is 5.65 eV in YVO4 and 3.75 in BiVO4.", "The structure is the supercell's average, in YVO4's symmetry, and the atoms lie up to 0.07 Å from its sites. A learned potential took the relaxation's first steps, and DFT finished it.", "The formation energy is relative to rhombohedral Bi, hcp Y (ferromagnetic in r²SCAN, unlike the real metal; the moments lower it by about 40 meV per atom), bcc V and O₂ molecules."]}, "run_times": {"this_property": ["Our DFT code, r²SCAN single point, 7 runs (12 atoms): from 4 s (4×4×4 k-mesh, spin-polarised) to 10 s (6×6×6 k-mesh) on 4 vCPUs, summing to 49 s.", "Our DFT code, r²SCAN relaxation, 4 runs (12 atoms): from 7 s (4×4×4 k-mesh, 6 steps) to 10 s (4×4×4 k-mesh, 7 steps) on 4 vCPUs, summing to 33 s.", "Our DFT code, r²SCAN relaxation (96 atoms, 2×2×2 k-mesh, 5 steps): 77 s on 16 vCPUs (AMD EPYC).", "Our DFT code, r²SCAN single point with band energies, 8 runs (12 atoms): from 3 s (4×4×4 k-mesh, bands at 9 k-points) to 13 s (4×4×4 k-mesh, bands at 61 k-points) on 4 vCPUs, summing to 62 s.", "Our DFT code, r²SCAN single point with band energies (96 atoms, 1 k-point, bands at 6 k-points): 39 s on 16 vCPUs (AMD EPYC).", "The learned potential PET-OMat, first guess at the structure, which DFT may not use (12 atoms): 11 s on 4 vCPUs (Intel Xeon).", "The learned potential PET-MAD, relaxations of the shaken end members, with the choice of their supercell (96 atoms): 36 s on 4 vCPUs (Intel Xeon).", "Our DFT code, HSE06 single point with band energies, 4 runs (12 atoms, bands at 3 k-points): from 14 s (32 k-points) to 25 s (2×2×2 k-mesh) on 16 vCPUs (AMD EPYC), summing to 78 s.", "icet and the learned potential PET-MAD, search for a special quasirandom structure, and its relaxation to start DFT from (96 atoms): 40 s on 4 vCPUs (Intel Xeon).", "Our DFT code, r²SCAN+SOC single point with band energies, 2 runs (12 atoms, 2×2×2 k-mesh, bands at 3 k-points): 8 to 9 s each on 4 vCPUs (AMD EPYC).", "Our DFT code, r²SCAN+SOC single point with band energies (96 atoms, 1 k-point, bands at 1 k-point): 66 s on 16 vCPUs (AMD EPYC).", "Our DFT code, HSE06 single point with unfolded bands (96 atoms, 1 k-point, bands at 3 k-points): 24 min on 16 vCPUs (AMD EPYC).", "Together these used 7.9 vCPU-hours.", "Its runs, timed or not, include those on its pure end members."]}}